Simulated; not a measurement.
{"formula": "ZrNi2Ge2", "space_group": "I4/mmm", "property": "band gap", "method": {"name": "HSE06, without phonons or spin–orbit coupling", "program": "dft", "known_error": "In our tests HSE06 closed several narrow gaps, of up to 0.3 eV, and an optical one of 0.75 eV. A zero can also be false where the real crystal has a lower symmetry."}, "values": {"band_gap_eV": 0.0}, "structure": {"cell": {"a": 3.835, "c": 9.96}, "sites": [["Zr", "2a", 0, 0, 0], ["Ni", "4d", 0, 0.5, 0.25], ["Ge", "4e", 0, 0, 0.3786]], "relaxed_in": "r²SCAN", "starting_structure": "a calculated one from the Open Quantum Materials Database"}, "ground_state": {"method": "r²SCAN", "program": "dft", "energy_above_hull_meV_per_atom": 49, "band_gap_eV": 0.0, "magnetic_order": "none"}, "run_times": {"this_property": ["HSE06 single point with band energies (5 atoms, 243 k-points, bands at 12 k-points): 15 s on 16 vCPUs (AMD EPYC)."]}}